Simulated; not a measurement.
{"formula": "HgGa4As4S", "space_group": "R3m", "property": "electronic permittivity and Born charges", "method": {"name": "HSE06 perturbation theory, with the ions held, on the structure from r²SCAN", "program": "dft", "known_error": "In our tests of HSE06 on 19 crystals without moments, the electronic permittivity was typically 2% from the measured one, and at worst 35% too low."}, "notes": ["Those differ slightly, which adds to the error of any difference between the runs, and can by itself fail a check.", "The structure's stability wasn't tested in HSE06.", "The values leave out spin–orbit coupling."], "caution": "Some of these results are doubtful; see the notes after them.", "values": {"electronic_permittivity": null, "refractive_index": null, "principal_refractive_indices": null, "birefringence": null, "reflectance_below_the_gap": null, "electronic_polarisability_Å3_per_formula_unit": null, "electronic_permittivity_tensor": null, "born_charges_e": null}, "structure": {"cell": {"a": 4.024, "c": 49.834}, "sites": [["Hg", "3a", 0, 0, 0], ["Ga", "3a", 0, 0, 0.1982], ["Ga", "3a", 0, 0, 0.4004], ["Ga", "3a", 0, 0, 0.5968], ["Ga", "3a", 0, 0, 0.7993], ["As", "3a", 0, 0, 0.0511], ["As", "3a", 0, 0, 0.2475], ["As", "3a", 0, 0, 0.4497], ["As", "3a", 0, 0, 0.8486], ["S", "3a", 0, 0, 0.6426]], "relaxed_in": "r²SCAN", "starting_structure": "a calculated one, made by putting other elements into a structure from the Materials Project or the Crystallography Open Database and relaxing it with the learned potential PET-OMat"}, "ground_state": {"method": "r²SCAN", "program": "dft", "energy_above_hull_meV_per_atom": 13, "magnetic_order": "none"}, "notes_on_the_results": {"notes": ["The numbers that follow are only as calculated, and are too unsure to count as results. The response to a field didn't converge with the k-points of our usual mesh, and no finer one was run.", "Electronic permittivity ε∞, with the ions held: 9.79 in the plane of a and b and 9.75 along c, with a mean of 9.78. Well below the gap and above the vibrations, the mean gives a refractive index of 3.127, and the birefringence is 0.006, with the lower index for a field along c.", "Born charges in e, as means over directions, with their range over an element's sites: Hg +2.46, Ga +2.08 to +2.62, As −2.19 to −1.89, S −3.10.", "Where the gap without exact exchange is narrow or closed, as it is here, HSE06's electronic permittivity can be far off.", "The remaining notes are on the crystal's structure and ground state.", "Without spin–orbit coupling, a narrow gap in r²SCAN of a compound of Sb, Te, Hg or Tl can be too wide as well as too narrow."]}, "run_times": {"this_property": ["HSE06 single point (10 atoms, 49 k-points): 24 s on 16 vCPUs (AMD EPYC).", "HSE06 DFPT permittivity and Born charges with their ground state (10 atoms, 49 k-points): 14 min on 32 vCPUs (AMD EPYC).", "r²SCAN DFPT permittivity and Born charges with their ground state (10 atoms, 49 k-points): 70 s on 16 vCPUs (AMD EPYC).", "r²SCAN DFPT permittivity and Born charges with their ground state (10 atoms, 196 k-points, further k-points of its own for the field's response): 4.5 min on 4 vCPUs (Intel Xeon 6975P-C).", "Together these used 8.1 vCPU-hours."]}}